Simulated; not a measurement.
{"formula": "Ba5Sb3", "space_group": "P6_3/mcm", "property": "magnetic ground state among collinear orders", "method": {"name": "r²SCAN+rVV10", "program": "dft", "known_error": "On insulators without a U in our tests, it told rightly whether a magnet has a net moment or is an antiferromagnet in 124 of 135, missed measured ordered moments by 0.4 μB on average, and gave an order to 9 of 22 that really have none. Its competing phases and elements may have used any of our builds. Put on one zero, their energies agreed within 0.13 meV per atom in nine of ten, but about one magnetic run in fifty ended in another state."}, "notes": ["The moments are spins alone, and a site's is that within a sphere whose radius is about 0.4 of its atom's shortest bond.", "A label such as Ba2 counts that element's sites, in the structure's order.", "The values leave out spin–orbit coupling."], "caution": "Some of these results are doubtful; see the notes after them.", "structure": {"cell": {"a": 10.053, "c": 7.753}, "sites": [["Ba", "4d", "1/3", "2/3", 0], ["Ba", "6g", 0.2563, 0, 0.25], ["Sb", "6g", 0.6096, 0, 0.25]], "relaxed_in": "r²SCAN+rVV10", "starting_structure": "a calculated one from the Materials Project"}, "values": {"magnetic_order": "antiferromagnetic", "kind_of_order_is_decided_in_this_method": true, "net_moment_μB_per_formula_unit": 0.0, "site_moments_μB": {"Ba2": [0.06, -0.06, 0.0], "Sb": [0.01, -0.01, 0.0]}, "list_of_orders": [{"order": "the ground state's order (spins opposed in 2/3 of the Ba2–Ba2 pairs at 6.58 Å)", "energy_meV_per_magnetic_atom": -10.8}, {"order": "spins opposed in 2/3 of the Ba2–Ba2 pairs at 6.25 Å and 2/3 at 6.58 Å", "energy_meV_per_magnetic_atom": -8.6}, {"order": "an opposed order", "energy_meV_per_magnetic_atom": -3.6}, {"order": "parallel spins", "energy_meV_per_magnetic_atom": 0}]}, "ground_state": {"method": "r²SCAN+rVV10", "program": "dft", "energy_above_hull_meV_per_atom": 0}, "notes_on_the_results": {"notes": ["By their coarse meshes of k-points, the list's energies can be several meV off.", "Spins are parallel out to 4.46 Å, and opposed in 2/3 of the Ba2–Ba2 pairs at 6.58 Å and in all at 7.75 Å. Each spin is spread over several atoms or lies between them. The spin density's absolute value adds up to 0.88 μB per formula unit, and the moments within atomic spheres, without their signs, to 0.10. The state that counts as parallel spins has a net moment of 1.00 μB per formula unit.", "This is the lowest state found from 17 collinear starts. The list's distances and energies, per magnetic atom, are from rougher runs with fewer k-points, on the structure relaxed from parallel spins. With the two compared states relaxed and with the full k-points, this state lies 6.6 meV per magnetic atom below parallel spins. Most of the moment lies outside the spheres of the atoms that count as magnetic, so these energies aren't couplings between those atoms' spins. The list leaves out the starts that lost their opposed spins, or that were compared only on other k-points. On the structure relaxed from parallel spins, this order lies 6.5 meV per magnetic atom below them with the full k-points, and 6.4 below them with a finer mesh. The atoms that count as magnetic here are 3/10 of the Ba."]}}